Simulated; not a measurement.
{"title": "A matched pair for the selective deposition of Ru: Ru(tmm)(CO)₃, with SiMe₃(NMe₂) as the inhibitor, on Ru(0001) and on methoxylated cristobalite", "precursor": "Ru(tmm)(CO)₃ [tricarbonyl(trimethylenemethane)ruthenium]", "inhibitor": "SiMe₃(NMe₂) [(dimethylamino)trimethylsilane]", "co-reactant": "H₂ [hydrogen]", "series": ["Selective deposition: Ru(tmm)(CO)₃ [tricarbonyl(trimethylenemethane)ruthenium], after SiMe₃(NMe₂) [(dimethylamino)trimethylsilane], on two surfaces. The first is bare Ru(0001), and the second is each member in turn"], "method": "Plane-wave PAW DFT, on periodic slabs. Learned potentials quenched any glass and proposed the poses and paths, and r²SCAN+rVV10 refined the lowest, so it gives the structures, bond lengths and charges. The other functionals' energies are single points on those structures, with hybrids only where the slab has a gap. A lower pose or path may exist, and only a few sorts of first reaction were searched. On a layer those were up to three sorts at what is left of the surface, and one attack on the inhibitor.", "known_errors": "Such calculations failed our test of whether they predict a measured selectivity. A kinetic rule, which we fixed beforehand, turned their energies into a call of growth on one surface, on the other, or with no selectivity. It was right for 22 of 50 published cases (44%), where always saying “no selectivity” is right for 25. Of the 25 selective cases it got 6 and had 3 backwards, and it called 9 of the other 25 selective. Where all the functionals agreed it was right for 19 of 38. On 24 further cases it got 11, as does that same guess. This tests the slabs, the energies and that rule together, and says nothing of any one energy's accuracy. The simpler comparisons of rates that are given here weren't tested themselves, and neither they nor the methods' agreement should be read as a forecast of whether or where a film grows. Each surface is one small, ideal patch, which is taken to stay as it is. A rate is that of the most reactive site that was found, however scarce, so a face with few such sites can seem as reactive as one with many. Steps, grain boundaries, dirt, later reactions, the precursor's decomposition in the gas and the growth of nuclei are left out, so a ratio of first steps' rates isn't a film's selectivity. This method's transition states missed our check against measurements: r²SCAN+rVV10 put 18 of 19, mostly of small molecules on silicon and metals, lower against the gas than experiments do, and was off by 0.38 eV on average (76% of their mean size, or 3.7 decades in a rate at 250 °C), and rev-vdW-DF2 by 0.30 eV (59%). A second check judged r²SCAN+rVV10's mean errors by pass marks that we fixed beforehand. Its measurements are mostly of small molecules, and its desorptions mostly of weakly bound ones, near 200 K. The 55 free-energy barriers to desorption from metals were 22% off, mostly too high, which passes, but is no better than guessing one value for all (rev-vdW-DF2 was 30% off, mostly too low, and misses). Without Au and Ag r²SCAN+rVV10's error is 32%, which would miss. The 31 on bare oxides and graphite were 18% off, which passes (rev-vdW-DF2 was 29% off, and misses). The 20 prefactors of desorption were 1.5 decades off, mostly too high, which only just passes, but is no better than guessing one value for all. The 16 free-energy barriers to a first reaction on metals were 26% off, mostly too low, which misses (rev-vdW-DF2 was 26% off, mostly too low, and misses). The 14 free-energy barriers to a layer's decomposition on metals were 51% off, mostly too high, which misses, and is no better than guessing one value for all (rev-vdW-DF2 was 50% off, and misses). The worst was four times too high, in a perfect layer that left its fragments no free site, and 3 more layers gave no value. The 10 chances that a precursor reacts at a collision were 4.2 decades off, too high in 8, which misses, and is no better than guessing one value for all (rev-vdW-DF2 was 4.0 decades off, too high in 8, and misses). About half of those references are our estimates from the dose that saturates a face, whereas the calculation is for its best site. The 12 chances that H₂ or CH₄ reacts at a collision with a metal were 1.6 decades off, too high in 12, which passes (rev-vdW-DF2 was 1.0 decades off, too high in 10, and passes). The 43 full layers' densities were 27% off, which misses. On metals the outcome was right for 42 of 43 molecules that react on heating, and 18 of 27 that leave whole, which misses. Another 5 of its slowest cases hadn't ended. No rate was checked for a precursor of Mo, Ru or Hf, on a native oxide, or for any precursor on a layer.", "definitions": "Energies are electronic ones, in eV, with no zero-point term. A binding energy, a top and a reaction energy count from the surface and the molecule apart, and are negative where they lie lower. A reaction's top is its highest saddle, or what stands in for one, and its products may lie higher still. Its barrier is that top above the whole molecule's bound state, as it's given. No barrier was searched between that state and the gas or a path's start, so the desorption barrier is taken as the binding's size. A reaction's values are those of the site where its path was followed, and its product may lie lower at another. A table of the fastest reaction's rates takes each method's own fastest at each temperature. But on a layer each reaction's way in from the gas was followed too, and gives the top where it's the harder step. A layer's loss counts from the intact layer, with any co-reactant apart. It's that of one of the better-held molecules, so a weaker one may go sooner, and the last ones later. A method that has no value for it is given r²SCAN+rVV10's in the fates. Those and the uptakes are a freshly dosed layer's, before any co-reactant. A star marks what is bound to the surface, and ·H a molecule or ligand that has taken up a hydrogen.", "rates": {"about": "Rates are by transition-state theory, from each named method's energies on r²SCAN+rVV10's structures, with a value for each temperature. The spread is the range of the methods' logarithms. rev-vdW-DF2 and optB88-vdW are close kin, so their agreement shows little. Gases are ideal, with their translation, rigid rotation, symmetry number and spin. Calculated vibrations are r²SCAN+rVV10's harmonic ones, of the whole molecule and of the surface's light atoms that it engages. A small imaginary one counts as real, and any under 50 cm⁻¹ is raised to that. Estimated vibrations come from a rule of ours, which turns a gas's rigid motions into soft vibrations and is fitted to calculated ones, so their prefactors are only typical ones. On 919 calculated states, most of them outside that fit, it misses the free energy's thermal part by 12% on average (about 13-fold in a rate at 280 °C), and by far more with bulky ligands, so it's shifted to match a like calculated state where there is one. For a bulky precursor that is bonded or reacting on an insulator's layer, that shift instead comes from fits of ours to how tightly its structure is held, made on about 4,000 calculated states. With each face left out in turn, they miss those states' thermal part by 5% on average (about threefold in a rate at 250 °C). They're less sure in the most crowded states, and at a top that is no saddle. On a conductor's layer the same fits are used, and are less sure, since they were made on insulators. They're corrected there by half of their mean miss on the clean face, for that precursor or else for others. Every site is taken to cover 0.2 nm², to match the calculated one, to ignore its neighbours and to trap each molecule that strikes it while it's empty. Desorption follows from that by detailed balance. “At once” marks a constant over kT/h, about 10¹³ s⁻¹, where this theory fails and no spread is given. A reaction's rate is how fast an unreacted site is converted for good, if that were its only reaction. A product can fall back until its by-product leaves, or until a further step uses it up, which is assumed to take a second. Only the time that a site spends unreacted is counted, unless a reaction's note says otherwise, so a rate can exceed that step's. A layer's group that leaves as a molecule counts as lost only once it's in the gas. An H atom that splits off an arriving molecule on a metal is assumed not to return. The rate includes the wait for a molecule, so it can't exceed the collisions, and methods that all reach that limit may still differ on the barrier. Tunnelling, other conformers and a weakly bound molecule's free gliding are left out, so the spread isn't the whole error. These are single steps on an ideal face, and not rates of growth.", "celsius": [150, 250, 350], "pressures_Pa": {"precursor": 10, "inhibitor": 100, "co-reactant": 100}}, "surfaces": {"Ru(0001)": {"is": "bare Ru(0001)", "work_function_eV": {"r²SCAN+rVV10": 5.15}}, "methoxylated cristobalite": {"is": "α-cristobalite SiO₂(101) with 4.9 OCH₃ per nm²", "slab's_band_edges_from_the_vacuum_eV": {"r²SCAN+rVV10": {"highest_filled": -6.72, "lowest_empty": -0.47}, "HSE06-D3(BJ)": {"highest_filled": -7.58, "lowest_empty": -0.55}}}}, "precursor_on_the_clean_surfaces": {"Ru(0001)": {"cell": "1.01 nm², 64 atoms before the gas, 3×3 k-points and 540 eV", "doubts": ["Some of these results are doubtful; see the notes after them."], "whole_molecule": {"held_by": "10 bonds between its C and the face's Ru, 3 bonds between its Ru and the face's Ru and 1 bond between its O and the face's Ru", "shortest_distances_Å": {"its C to the face's Ru": 2.0, "its Ru to the face's Ru": 2.66, "its O to the face's Ru": 2.19}, "its_most_stretched_bond": "Ru–C, by 61%", "bader_charge_of_the_bound_molecule_e": -1.39, "binding_energy_eV": {"r²SCAN+rVV10": -4.17, "rev-vdW-DF2": -3.54, "optB88-vdW": -3.2, "spread": "0.97 eV (23%)"}, "vibrations": "calculated", "desorption": {"log10_prefactor_per_second_at_250_C": 18.9, "log10_rate_constant_per_second": {"r²SCAN+rVV10": [-32.3, -22.5, -15.8], "rev-vdW-DF2": [-24.7, -16.3, -10.7], "optB88-vdW": [-20.7, -13.1, -8.0], "spread": [11.6, 9.4, 7.8]}}}, "fastest_reaction_by_r²SCAN+rVV10_at_250_C": {"equation": "Ru(tmm)(CO)₃ → C₇H₅O₃Ru* + H*, by C–H scission", "doubts": ["Its top is the highest structure on the lowest way through all that DFT's search calculated, and may be no true saddle.", "Some of these results are doubtful; see the notes after them."], "sort": "scission of one of its C–H bonds", "lengths_at_its_top_Å": {"C–H, parting": 1.57}, "bader_charge_of_the_gas's_atoms_at_its_end_e": -1.74, "reaction_energy_eV": {"r²SCAN+rVV10": -4.55, "rev-vdW-DF2": -3.88, "optB88-vdW": -3.49, "spread": "1.06 eV (23%)"}, "vibrations": "calculated", "log10_prefactor_per_second_at_250_C": 13.1, "notes_on_the_results": {"doubts": ["An approximate top stands in for its transition state, so its rate is rough."]}}, "other_reactions": [{"equation": "Ru(tmm)(CO)₃ → Ru(tmm)(CO)₂* + CO*", "doubts": ["Some of these results are doubtful; see the notes after them."], "r²SCAN+rVV10": {"reaction_energy_eV": -4.26}, "notes_on_the_results": {"doubts": ["At 250 °C its product mostly falls back.", "Its top has no imaginary vibration among the atoms that were moved, so it's very flat, or needs more of the face to move.", "Its reaction energy is that of a lower form of the product, to which no way was calculated."]}}], "notes_on_the_results": {"doubts": ["The bound molecule has a bond far longer than in the gas (Ru–C, by 61%), so it's only loosely called whole. Its binding, and the barriers that count from it, are those of a molecule that has already opened or partly come apart."]}}, "methoxylated cristobalite": {"cell": "1.63 nm², 136 atoms before the gas, 1×1 k-points and 540 eV", "whole_molecule": {"held_by": "no bond or hydrogen bond, going by distances", "shortest_distances_Å": {"its H to the face's Si": 3.05}, "bader_charge_of_the_bound_molecule_e": 0.0, "binding_energy_eV": {"r²SCAN+rVV10": -0.53, "rev-vdW-DF2": -0.42, "optB88-vdW": -0.66, "HSE06-D3(BJ)": -0.52, "ωB97M-V": -0.56, "spread": "0.24 eV (45%)"}, "vibrations": "calculated", "desorption": {"log10_prefactor_per_second_at_250_C": 16.9, "log10_rate_constant_per_second": {"r²SCAN+rVV10": [11.9, 12.9, "at once"], "rev-vdW-DF2": ["at once", "at once", "at once"], "optB88-vdW": [10.3, 11.6, 12.4], "HSE06-D3(BJ)": [12.0, 13.0, "at once"], "ωB97M-V": [11.6, 12.6, "at once"]}}}, "fastest_reaction_by_r²SCAN+rVV10_at_250_C": {"equation": "Ru(tmm)(CO)₃ → Ru(tmm)(CO)₂* + CO", "sort": "loss of its CO to the gas", "lengths_at_its_top_Å": {"Ru–C, parting": 2.72, "Ru–O, forming": 2.7}, "reaction_energy_with_the_by_product_in_the_gas_eV": {"r²SCAN+rVV10": 1.12, "rev-vdW-DF2": 1.29, "optB88-vdW": 1.0, "HSE06-D3(BJ)": 1.13, "ωB97M-V": 0.81, "spread": "0.48 eV (43%)"}, "desorption_barrier_of_the_by_product_eV": {"r²SCAN+rVV10": 0.16, "rev-vdW-DF2": 0.1, "optB88-vdW": 0.2, "HSE06-D3(BJ)": 0.12, "ωB97M-V": 0.17, "spread": "0.10 eV (62%)"}, "vibrations": "calculated", "log10_prefactor_per_second_at_250_C": 12.9}}}, "inhibitor_on_the_clean_surfaces": {"Ru(0001)": {"cell": "1.01 nm², 64 atoms before the gas, 3×3 k-points and 510 eV", "whole_molecule": {"held_by": "1 bond between its N and the face's Ru", "shortest_distances_Å": {"its N to the face's Ru": 2.35}, "its_most_stretched_bond": "Si–N, by 5%", "bader_charge_of_the_bound_molecule_e": 0.03, "binding_energy_eV": {"r²SCAN+rVV10": -1.45, "rev-vdW-DF2": -1.1, "optB88-vdW": -1.15, "spread": "0.35 eV (24%)"}, "vibrations": "calculated", "desorption": {"log10_prefactor_per_second_at_250_C": 18.7, "log10_rate_constant_per_second": {"r²SCAN+rVV10": [1.7, 5.0, 7.2], "rev-vdW-DF2": [5.9, 8.4, 10.0], "optB88-vdW": [5.3, 7.9, 9.6], "spread": [4.2, 3.4, 2.8]}}}, "fastest_reaction_by_r²SCAN+rVV10_at_250_C": {"equation": "SiMe₃(NMe₂) → C₅H₁₄NSi* + H*, by C–H scission", "doubts": ["Some of these results are doubtful; see the notes after them."], "sort": "scission of one of its C–H bonds", "lengths_at_its_top_Å": {"C–H, parting": 1.45}, "bader_charge_of_the_gas's_atoms_at_its_end_e": -0.6, "reaction_energy_eV": {"r²SCAN+rVV10": -2.25, "rev-vdW-DF2": -1.81, "optB88-vdW": -1.68, "spread": "0.57 eV (25%)"}, "vibrations": "calculated", "log10_prefactor_per_second_at_250_C": 12.0, "notes_on_the_results": {"doubts": ["Its reaction energy is that of a lower form of the product, to which no way was calculated."]}}, "other_reactions": [{"equation": "SiMe₃(NMe₂) → SiMe₃* + NMe₂*", "doubts": ["Some of these results are doubtful; see the notes after them."], "r²SCAN+rVV10": {"reaction_energy_eV": -2.14}, "notes_on_the_results": {"doubts": ["No path was found.", "On its path the molecule comes near its periodic image, so the values include that contact.", "Its reaction energy is that of a lower form of the product, to which no way was calculated."]}}]}, "methoxylated cristobalite": {"cell": "1.63 nm², 136 atoms before the gas, 1×1 k-points and 540 eV", "doubts": ["Some of these results are doubtful; see the notes after them."], "whole_molecule": {"held_by": "no bond or hydrogen bond, going by distances", "shortest_distances_Å": {"its C to the face's H": 2.56}, "bader_charge_of_the_bound_molecule_e": 0.02, "binding_energy_eV": {"r²SCAN+rVV10": -0.48, "rev-vdW-DF2": -0.38, "optB88-vdW": -0.64, "HSE06-D3(BJ)": -0.49, "ωB97M-V": -0.54, "spread": "0.26 eV (54%)"}, "vibrations": "calculated", "desorption": {"log10_rate_constant_per_second": {"r²SCAN+rVV10": ["at once", "at once", "at once"], "rev-vdW-DF2": ["at once", "at once", "at once"], "optB88-vdW": [11.3, 12.5, "at once"], "HSE06-D3(BJ)": ["at once", "at once", "at once"], "ωB97M-V": [12.4, "at once", "at once"]}}}, "fastest_reaction_by_r²SCAN+rVV10_at_250_C": {"equation": "OMe* + SiMe₃(NMe₂) → NMe₂* + SiMe₃(OMe)", "sort": "a swap of its NMe₂ for the face's OMe", "lengths_at_its_top_Å": {"O–Si, parting": 2.07, "Si–N, parting": 2.5, "Si–O, forming": 1.74, "N–Si, forming": 1.81}, "reaction_energy_with_the_by_product_in_the_gas_eV": {"r²SCAN+rVV10": 0.02, "rev-vdW-DF2": 0.06, "optB88-vdW": 0.02, "HSE06-D3(BJ)": 0.0, "ωB97M-V": 0.01, "spread": "0.06 eV"}, "desorption_barrier_of_the_by_product_eV": {"r²SCAN+rVV10": 0.46, "rev-vdW-DF2": 0.4, "optB88-vdW": 0.59, "HSE06-D3(BJ)": 0.43, "ωB97M-V": 0.49, "spread": "0.19 eV (41%)"}, "vibrations": "calculated", "log10_prefactor_per_second_at_250_C": 8.8}, "other_reactions": [{"equation": "SiMe₃(NMe₂) → SiMe₃* + NMe₂*, opening one of the face's Si–O bonds", "doubts": ["Some of these results are doubtful; see the notes after them."], "r²SCAN+rVV10": {"reaction_energy_eV": 1.83}, "notes_on_the_results": {"doubts": ["At 250 °C its product mostly falls back.", "Its saddle is DFT's version of a proposed path's top, and wasn't joined to the reactants and the product, so a higher one may lie on the way.", "Its reaction energy is that of a lower form of the product, to which no way was calculated."]}}], "notes_on_the_results": {"doubts": ["The search for poses also met a reacted state (SiMe₃(NMe₂) → SiC₃H₉* + C₂H₆N(CH₃)*, with what it took from the face in brackets) at about -1.6 eV in r²SCAN+rVV10, below the bound molecule and every product on the surface that is given. No path to it is given, so the molecule may be held more firmly than these values and rates suggest."]}}}, "inhibitor_layers": {"Ru(0001)": {"form": "a layer of SiC₅H₁₄N from SiMe₃(NMe₂), held by C–Ru and N–Ru bonds (SiMe₃(NMe₂) → SiC₅H₁₄N* + ½ H₂)", "molecules_in_the_cell": 3, "molecules_per_nm2": 1.9, "height_Å": 5.4, "bonds_to_the_face": {"C–Ru": {"for_each_molecule": 3.0, "mean_Å": 2.33}, "N–Ru": {"for_each_molecule": 1.0, "mean_Å": 2.34}}, "share_of_the_face_hidden_from_above": 0.8, "widest_opening_from_above_Å": 1.8, "widest_opening_with_one_missing_Å": 7.6, "energy_of_adding_the_first_eV": {"r²SCAN+rVV10": -1.65, "rev-vdW-DF2": -1.35, "optB88-vdW": -1.29, "spread": "0.36 eV (22%)"}, "loss_by_heat": {"equation": "C₅H₁₄NSi* → CH₂* + C₄H₁₂NSi*", "doubts": ["Only the scission of one of each molecule's Si–C bonds was searched. Its other bonds may part far sooner.", "Some of these results are doubtful; see the notes after them."], "reaction_energy_eV": {"r²SCAN+rVV10": -0.73, "rev-vdW-DF2": -0.68, "optB88-vdW": -0.59, "spread": "0.14 eV (19%)"}, "vibrations": "calculated and estimated", "log10_rate_of_crossing_its_top_per_molecule_per_second": {"r²SCAN+rVV10": [10.1, 10.6, 11.0], "rev-vdW-DF2": [10.3, 10.8, 11.1], "optB88-vdW": [9.4, 10.1, 10.5], "spread": [0.9, 0.7, 0.6]}, "notes_on_the_results": {"doubts": ["By r²SCAN+rVV10 at 250 °C its product mostly falls back, so its rate of crossing is an upper limit on its decomposing by this path.", "Another proposed path, which might be lower, came to nothing in DFT.", "In C₅H₁₄NSi* → CH₂* + C₄H₁₂NSi* nothing was followed to the gas. Its products were reached by no joined path, and may still lie far above their lowest places. So the molecule may decompose nearly as fast as it crosses that top.", "Its reaction energy is that of a lower form of the product, to which no way was calculated."]}}, "loss_by_H₂": {"equation": "C₅H₁₄NSi* + H₂ → SiMe₃(NMe₂) + H*", "doubts": ["Some of these results are doubtful; see the notes after them."], "reaction_energy_with_the_by_product_in_the_gas_eV": {"r²SCAN+rVV10": 0.61, "rev-vdW-DF2": 0.45, "optB88-vdW": 0.54, "spread": "0.16 eV (26%)"}, "vibrations": "calculated", "log10_rate_per_molecule_per_second": {"r²SCAN+rVV10": [-1.6, 2.5, 4.5], "rev-vdW-DF2": [1.6, 3.6, 3.9], "optB88-vdW": [2.0, 3.4, 3.5], "spread": [3.6, 1.1, 1.0]}, "notes_on_the_results": {"doubts": ["Its path passes through a minimum at -1.14 eV in r²SCAN+rVV10, and its rate includes the wait there, with another state's vibrations standing in for that minimum's.", "This is of H₂'s binding. The face has rearranged under the bound molecule, in that 2 of its Ru–C and 1 of its Ru–H bonds parted. The binding includes that, and no barrier to it was searched for.", "This is of H₂'s binding. The bound molecule has a bond far longer than in the gas (H–H, by 31%), so it's only loosely called whole.", "The layer is crowded, in that its weakest molecule gains 0.4 eV less than a lone one in r²SCAN+rVV10. Any one molecule's loss can relieve that, so a fast loss may only thin the layer."]}}}, "methoxylated cristobalite": {"no_layer": "No layer was built, since by r²SCAN+rVV10 the whole molecule leaves within a second even at 100 °C, and no reaction that was found would leave a lasting product within an hour at 1 kPa and up to 400 °C."}}, "precursor_on_a_full_layer": {"Ru(0001)": {"note": "These take the layer as given, though r²SCAN+rVV10 doesn't show it to stay at 150 or 250 or 350 °C.", "cell": "1.57 nm², with 163 atoms in the slab and its layer, 2×2 k-points and a cutoff of 540 eV", "not_searched": ["No attack on the inhibitor was searched, since none of the usual sorts suits it and this precursor."], "whole_molecule": {"held_by": "no bond or hydrogen bond, going by distances", "shortest_distances_Å": {"its O to an inhibitor's H": 2.4}, "height_of_its_Ru_above_the_undisturbed_layer's_highest_heavy_atom_Å": 2.3, "bader_charge_of_the_bound_molecule_e": -0.02, "binding_energy_eV": {"r²SCAN+rVV10": -0.45, "rev-vdW-DF2": -0.33, "optB88-vdW": -0.55, "spread": "0.22 eV (49%)"}, "vibrations": "estimated", "desorption": {"log10_rate_constant_per_second": {"r²SCAN+rVV10": ["at once", "at once", "at once"], "rev-vdW-DF2": ["at once", "at once", "at once"], "optB88-vdW": [12.3, "at once", "at once"]}}}, "notes_on_the_results": {"doubts": ["The whole precursor binds more strongly once it has entered between the inhibitors, which is listed as a reaction."]}}}, "precursor_on_a_layer_with_one_molecule_missing": {"Ru(0001)": {"note": "These take the layer as given, though r²SCAN+rVV10 doesn't show it to stay at 150 or 250 or 350 °C.", "cell": "1.57 nm², with 142 atoms in the slab and its layer, 2×2 k-points and a cutoff of 540 eV", "not_searched": ["No further reaction was searched, since in the learned potential the precursor reacts freely with the face itself."], "whole_molecule": {"held_by": "bonding of its C to the face's Ru, bonding of its Ru to the face's Ru and bonding of its O to the face's Ru", "shortest_distances_Å": {"its Ru to the face's Ru": 2.62, "its C to the face's Ru": 1.95}, "height_of_its_Ru_above_the_undisturbed_layer's_highest_heavy_atom_Å": -2.3, "bader_charge_of_the_bound_molecule_e": -1.38, "binding_energy_eV": {"r²SCAN+rVV10": -3.9, "rev-vdW-DF2": -3.33, "optB88-vdW": -3.19, "spread": "0.71 eV (18%)"}, "vibrations": "estimated", "desorption": {"log10_prefactor_per_second_at_250_C": 19.0, "log10_rate_constant_per_second": {"r²SCAN+rVV10": [-27.3, -18.4, -12.4], "rev-vdW-DF2": [-20.4, -12.9, -7.8], "optB88-vdW": [-18.8, -11.6, -6.7], "spread": [8.5, 6.8, 5.7]}}}, "fastest_reaction_by_r²SCAN+rVV10_at_250_C": {"equation": "Ru(tmm)(CO)₃ → Ru(tmm)(CO)₂* + CO*", "doubts": ["Some of these results are doubtful; see the notes after them."], "sort": "scission of its Ru–CO bond", "reaction_energy_eV": {"r²SCAN+rVV10": -3.65, "rev-vdW-DF2": -2.98, "optB88-vdW": -2.99, "spread": "0.67 eV (18%)"}, "vibrations": "estimated", "notes_on_the_results": {"doubts": ["Its energy rises all the way to its products, with no transition state. By r²SCAN+rVV10 at 250 °C its product mostly falls back, so its rate rests on the assumed further step, and would be higher if that is quicker, as when its parts move apart on the metal or one of them desorbs."]}}}}, "comparison": {"about": "These are calculated steps on ideal slabs, and no forecast of whether or where a film grows, even where the methods agree. A rule that we built on such steps called 22 of 50 published cases of selective deposition rightly (44%), where always saying “no selectivity” gets 25. What follows comes from the same states as the rates above. The precursor's uptake is how often an empty site gains it for at least a second. Where the bound molecule stays that long, every collision is assumed to count, less any that a calculated saddle before that state turns back. Otherwise it's the collisions times the chance of its likeliest reaction that leaves its central atom there. It has a range where a product can fall back or carry that atom off, or where the whole molecule, if it ignored its neighbours, would fill most sites but leaves within a second, as the further step that uses that state up takes a second or no time. Where r²SCAN+rVV10 has a by-product leave within that second, its calculated exit is the further step, and gives no range. By our own criterion the inhibitor stays where a lone molecule takes the layer's form within 100 s at 100 Pa, and then can't return to the gas within a second. A form that loses an H to a metal, or an acidic one to a bare metallic nitride's N or a metal's adsorbed O (whose hop to the metal is assumed), stays instead unless it's over 0.2 eV uphill in free energy, with that H adsorbed or gone as H₂ at 0.1 Pa, and always where we lack the H's energy. The layer is then taken to be complete, unless heat removes one of its molecules, or takes one over the top of a scission on a metal (other than a β hydrogen's), within a second, which may only thin it, and the precursor then has no rate. Nor has it where a form that wouldn't last crosses such a top, or loses one of two fragments other than H, sooner than it returns to the gas. Otherwise, where no form stays the surface is taken to be clean, though a few molecules may still break there, and where only another form does, whose layer wasn't calculated, the precursor has no rate. A layer is full by our own cut-off on what a further molecule gains, and a missing molecule's site is as it was before the inhibitor came. Further bonds, cross-links and reactions of a molecule's leftover ligands are left out, and only a few sorts of loss were searched. A form that has given off a by-product is assumed not to return, though on a hydroxylated oxide it might, by taking a neighbouring OH's proton.", "the_inhibitor's_fate": {"Ru(0001)": {"note": "These leave out a possible way of decomposing, which wasn't searched.", "r²SCAN+rVV10": ["thins or decomposes", "thins or decomposes", "thins or decomposes"], "rev-vdW-DF2": ["thins or decomposes", "thins or decomposes", "thins or decomposes"], "optB88-vdW": ["thins or decomposes", "thins or decomposes", "thins or decomposes"]}, "methoxylated cristobalite": {"r²SCAN+rVV10": ["reacts too slowly to stay", "reacts too slowly to stay", "reacts too slowly to stay"], "rev-vdW-DF2": ["reacts too slowly to stay", "reacts too slowly to stay", "reacts too slowly to stay"], "optB88-vdW": ["reacts too slowly to stay", "reacts too slowly to stay", "reacts too slowly to stay"], "HSE06-D3(BJ)": ["reacts too slowly to stay", "reacts too slowly to stay", "reacts too slowly to stay"], "ωB97M-V": ["reacts too slowly to stay", "reacts too slowly to stay", "reacts too slowly to stay"]}}, "log10_of_the_precursor's_uptake_on_Ru(0001)_over_that_on_methoxylated cristobalite": {"without the inhibitor": {"r²SCAN+rVV10": [20.3, 17.2, 15.1], "rev-vdW-DF2": [22.5, 19.0, 16.6], "optB88-vdW": [18.1, 15.4, 13.6], "spread": [4.4, 3.6, 3.0]}}, "at_250_C": {"the inhibitor": "By r²SCAN+rVV10, on Ru(0001) the inhibitor thins or decomposes, and on methoxylated cristobalite it reacts too slowly to stay. On Ru(0001) heat breaks up a better-held molecule of the layer in very roughly 10^-11 s (C₅H₁₄NSi* → CH₂* + C₄H₁₂NSi*, -0.7 eV), though its fragments may rejoin. What that leaves can differ from the calculated gap. On Ru(0001) H₂ removes a better-held molecule of the layer in about 10^-3 s (C₅H₁₄NSi* + H₂ → SiMe₃(NMe₂) + H*, +0.6 eV), which may only thin it, as it's crowded. What that leaves can differ from the calculated gap. On methoxylated cristobalite the inhibitor might stay by a reaction that was only partly calculated.", "without the inhibitor": "By r²SCAN+rVV10, on Ru(0001) the precursor binds by 4.2 eV and stays, and is assumed to be taken up at every collision, which is an upper limit, as any barrier on its way in is left out. On Ru(0001) its bound state already has a bond far longer than in the gas, and so is partly reacted. On methoxylated cristobalite the precursor is taken up by reacting (Ru(tmm)(CO)₃ → Ru(tmm)(CO)₂* + CO), at under 10^-10 s⁻¹. Its calculated uptake is at least tenfold faster on Ru(0001) by all 3 methods."}}, "run_times": {"about": "Measured hours of all the calculations that this pair draws on, most of which other records share. A card is a GPU.", "programs": ["dft", "dft", "PET-MAD-S 1.6.0", "dft-python", "simple-dftd3 1.7"], "r²SCAN+rVV10": {"core_hours": 1743.14}, "rev-vdW-DF2": {"core_hours": 158.64}, "optB88-vdW": {"core_hours": 171.26}, "HSE06-D3(BJ)": {"core_hours": 36.16, "card_hours": 0.01}, "ωB97M-V": {"core_hours": 70.83, "card_hours": 0.01}, "searches, and other runs": {"core_hours": 583.68, "card_hours": 0.21}}}